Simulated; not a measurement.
{"formula": "Ba3SrPa2N6", "space_group": "C2/m", "property": "refractive index and optical absorption", "method": {"name": "r²SCAN by independent particles, moved to HSE06's gap, without excitons, local fields, phonons or spin–orbit coupling", "program": "dft", "known_error": "In our tests on 54 crystals with direct gaps over 1.2 eV, it missed the refractive index measured below the gap by 3% on average, while Abbe numbers were about a quarter too high, and absorption near the edge was often only half the measured."}, "notes": ["The onsets share the error of HSE06's gap. In our three tests on gaps that end in an empty f level, HSE06 without spin–orbit coupling lay 0 to 1.1 eV above the measured optical gap.", "Coordinates of k are in the reciprocal axes of the conventional cell.", "The remaining notes are on the crystal's structure and ground state.", "Few compounds of Pa have been made, so a missing competing phase is likelier than usual.", "The ground state's two gaps alone don't show whether spin–orbit coupling has inverted the bands.", "With spin–orbit coupling a gap in r²SCAN is usually too narrow, unless the bands are inverted, so it needn't be nearer the real one than the gap without."], "caution": "Some of these results are doubtful; see the notes after them.", "structure": {"cell": {"a": 16.67, "b": 3.725, "c": 7.631, "beta": 106.03}, "sites": [["Ba", "2a", 0, 0, 0], ["Ba", "4i", 0.3374, 0, 0.6715], ["Sr", "2c", 0, 0, 0.5], ["Pa", "4i", 0.3307, 0, 0.1703], ["N", "4i", 0.1736, 0, 0.6314], ["N", "4i", 0.1874, 0, 0.0506], ["N", "4i", 0.4643, 0, 0.2363]], "relaxed_in": "r²SCAN", "starting_structure": "a calculated one from the Alexandria database"}, "values": {"refractive_index_at_long_wavelengths": 2.62, "electronic_permittivity": 6.84, "refractive_index_at_589_nm": 2.95, "refractive_index_at_589_nm_by_polarisation": {"at 40° from c": 2.88, "along b": 2.97, "at 24° from a": 3.01}, "birefringence_at_long_wavelengths": 0.097, "birefringence_at_589_nm": 0.131, "abbe_number": null, "onset_of_direct_absorption_at_1_per_μm_eV": 1.48, "onset_above_band_gap_eV": 0.59, "onset_of_direct_absorption_at_10_per_μm_eV": 2.6, "direct_absorption_at_589_nm_per_μm": 5.0, "efficiency_of_an_ideal_solar_cell_0.5_μm_thick_by_direct_absorption_percent": 15.9}, "ground_state": {"method": "r²SCAN", "program": "dft", "energy_above_hull_meV_per_atom": 13, "magnetic_order": "none"}, "notes_on_the_results": {"notes": ["Every transition is moved up by 0.68 eV, which makes the least direct gap 0.90 eV, as in HSE06. That is also its band gap.", "The transition across r²SCAN's least direct gap, at the zone-boundary point k = (1, 0, 0), is forbidden or nearly so: its Kane energy 2|p|²/m is under 0.01 eV. No transition at that point up to 3.0 eV higher has a mean Kane energy of 1 eV.", "Direct absorption that is under 1 per μm, but can still matter in a thick piece, begins at the least direct gap of 0.90 eV.", "Some polarisation reaches 1 per μm at 1.42 eV, and at 1.88 eV all of them do, a spread of 0.46 eV. The first polarisation lies along b and the last nearly perpendicular to the bc plane, 90° apart.", "Up to 8 eV, the mean ε₂, smoothed by 0.1 eV, has peaks of 5.5 at 4.1 eV and 6.3 at 5.6 eV.", "Light of 589 nm lies above the direct gap, so the index there is the real part of a complex one, which we haven't tested and which can change fast with the wavelength. The mean index doesn't rise from 656 nm to 486, where it is 2.90 and 2.89, so it has no Abbe number.", "Sunlight (AM1.5G) offers 52.1 mA/cm² above the band gap of 0.90 eV, of which a film 500 nm thick on a mirror, with no reflection at its front, absorbs 29.0. With only the radiative loss of a perfect absorber with that gap, a film's efficiency would be 15.9%. That is as uncertain as the absorption near the edge.", "The shift exceeds the gap that it corrects, so the strength of the absorption near the edge is uncertain. If p, d or f levels of Pa form a band edge, spin–orbit coupling mixes them, which can brighten a weak or forbidden transition, though not one that parity forbids, and can shrink the spread between polarisations. r²SCAN misplaces the f levels of Pa, so the transitions from or to them are unreliable.", "Spin–orbit coupling, which is left out, narrows the least direct gap by 0.16 eV, and may move the onsets by as much. The absorption at 589 nm could then be much stronger.", "The remaining notes are on the crystal's structure and ground state.", "In r²SCAN, a gap as narrow as this crystal's is often half the real one, or less."]}, "run_times": {"this_property": ["HSE06 single point with band energies, 2 runs (12 atoms, 80 k-points): 2.8 min (bands at 1 k-point) and 3.4 min (bands at 5 k-points) on 16 vCPUs (Intel Xeon).", "HSE06 single point (12 atoms, 80 k-points): 2.1 min on 16 vCPUs (Intel Xeon).", "r²SCAN single point with independent-particle optics (12 atoms, 160 k-points, 80-point k-mesh for the optics, 137 bands, k·p interpolation between the k-points): 2.1 min on 4 vCPUs (Intel Xeon).", "r²SCAN single point with independent-particle optics (12 atoms, 160 k-points, 1 k-point for the optics, 59 empty bands): 56 s on 4 vCPUs (Intel Xeon).", "Together these used 2.4 vCPU-hours."]}}